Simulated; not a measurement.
{"formula": "C6H14O9", "space_group": "C2/c", "property": "band gap", "method": {"name": "HSE06, without phonons or spin–orbit coupling, but for the values that name the coupling", "program": "dft", "known_error": "In our tests on crystals of molecules or rare-gas atoms, HSE06's gap was 2 to 4.6 eV narrower than our G₀W₀'s and 3.8 narrower than one measured band gap, though 0.3 above one edge of absorption."}, "notes": ["HSE06's band edges were sought on its k-mesh, at points where the ground state's bands lie at or near their edges, and where its own levels pointed to a narrower gap. So a place that symmetry doesn't fix is usually taken from those bands, and is only rough.", "Coordinates of k are in the reciprocal axes of the conventional cell."], "values": {"band_gap_eV": 6.95, "gap_type": "indirect", "valence_top_at": "zone-boundary point k = (0, 1, 0)", "conduction_bottom_at": "near k = (0.23, 0, 0.12)", "least_direct_gap_eV": 7.0, "least_direct_gap_at": "near k = (0, 0.8, 0)", "band_gap_with_spin_orbit_eV": 6.95}, "structure": {"cell": {"a": 7.261, "b": 9.096, "c": 13.699, "beta": 92.72}, "sites": [["C", "8f", 0.057, 0.042, 0.401], ["C", "8f", 0.1437, 0.0137, 0.0777], ["C", "8f", 0.1838, 0.0455, 0.9715], ["H", "8f", 0.0279, 0.4967, 0.8321], ["H", "8f", 0.0669, 0.2643, 0.6692], ["H", "8f", 0.0814, 0.0114, 0.3257], ["H", "8f", 0.083, 0.1595, 0.4099], ["H", "8f", 0.1111, 0.3101, 0.2578], ["H", "8f", 0.1645, 0.1634, 0.9601], ["H", "8f", 0.1723, 0.4804, 0.04], ["O", "4e", 0, 0.3705, 0.25], ["O", "8f", 0.0607, 0.4075, 0.8717], ["O", "8f", 0.1543, 0.1839, 0.6872], ["O", "8f", 0.1995, 0.1341, 0.5904], ["O", "8f", 0.244, 0.106, 0.1453]], "relaxed_in": "r²SCAN+rVV10", "starting_structure": "a measured one from the Crystallography Open Database"}, "ground_state": {"method": "r²SCAN+rVV10", "program": "dft", "energy_above_hull_meV_per_atom": 511, "band_gap_eV": 5.28, "magnetic_order": "none"}, "notes_on_the_results": {"notes": ["Spin–orbit coupling doesn't change the gap in r²SCAN on this structure, and so is taken not to change HSE06's.", "The remaining notes are on the crystal's structure and ground state.", "Its volume ends 5% smaller than in the measured structure from which it began. The calculation leaves out thermal and zero-point expansion."]}, "run_times": {"this_property": ["HSE06 single point with band energies (58 atoms, 12 k-points, bands at 7 k-points): 34 s on 16 vCPUs (AMD EPYC).", "r²SCAN single point, 2 runs (58 atoms): 6 s (24 k-points) and 11 s (100 k-points) on 16 vCPUs (AMD EPYC).", "r²SCAN single point with band energies, 2 runs (58 atoms, 24 k-points): 8 s (bands at 26 k-points) and 18 s (bands at 82 k-points) on 16 vCPUs (AMD EPYC).", "r²SCAN+SOC single point with band energies (58 atoms, 24 k-points, with a search for the band edges over many further k-points): 16 s on 16 vCPUs (AMD EPYC).", "Together these used 25 vCPU-minutes.", "Of these, the runs added for a study of the band edges with spin–orbit coupling (methods run: r²SCAN, r²SCAN+SOC) used 16 vCPU-minutes.", "A calculation may also rest on runs that weren't added for it."]}}